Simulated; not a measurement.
{"formula": "ZrRhAl", "space_group": "P-62m", "property": "plasma frequency and Fermi velocity", "method": {"name": "r²SCAN", "program": "The DFT code and BoltzTraP2 26.3.1", "known_error": "In our tests on 28 metals, its plasma frequencies missed the measured ones by 13% in the median and were mostly too high, most of all in the magnets Fe and FeSn, at 1.7 and 2.6 times the measured."}, "notes": ["BoltzTraP2 interpolated the bands from 120 irreducible k-points. The sums over the Fermi surface are at 300 K, without spin–orbit coupling. The plasma frequency is Drude's, unscreened. All electrons are taken to have one mean free path λ, which isn't calculated. Correlations that make electrons heavier are left out."], "values": {"plasma_frequency_eV": 3.33, "rms_fermi_velocity_1e5_m_per_s": 3.66, "resistivity_times_mean_free_path_1e-16_ohm_m2": 18.0, "lowest_plasma_frequency_eV": 2.5, "highest_plasma_frequency_eV": 4.56, "resistivity_times_mean_free_path_along_best_axis_1e-16_ohm_m2": 10.6, "resistivity_times_mean_free_path_along_worst_axis_1e-16_ohm_m2": 27.7}, "structure": {"cell": {"a": 7.155, "c": 3.481}, "sites": [["Zr", "3f", 0.4074, 0, 0], ["Rh", "1a", 0, 0, 0], ["Rh", "2d", "1/3", "2/3", 0.5], ["Al", "3g", 0.7443, 0, 0.5]], "relaxed_in": "r²SCAN", "starting_structure": "a calculated one from the Open Quantum Materials Database"}, "ground_state": {"method": "r²SCAN", "program": "dft", "energy_above_hull_meV_per_atom": 0, "magnetic_order": "none"}, "notes_on_the_results": {"notes": ["The plasma frequency is 2.50 eV in the ab plane and 4.56 along c, with a root mean square of 3.33. On their own k-mesh, these sums have 0.54 states per eV and atom at the Fermi level.", "The resistivity times λ is 27.7 × 10⁻¹⁶ Ω m² in the ab plane and 10.6 along c, with a harmonic mean of 18.0."]}, "run_times": {"this_property": ["r²SCAN single point with band energies, 2 runs (9 atoms, 396 k-points): 14 s (bands at 56 k-points) and 21 s (bands at 120 k-points) on 4 vCPUs (AMD EPYC).", "r²SCAN single point with band energies (9 atoms, 396 k-points, bands at 320 k-points): 15 s on 16 vCPUs (AMD EPYC).", "BoltzTraP2, band interpolation and Boltzmann transport, 2 runs (9 atoms, 6 bands): 5 s (56 irreducible k-points) and 5 s (120 irreducible k-points) on 4 vCPUs (AMD EPYC).", "Together these used 7.0 vCPU-minutes."]}}